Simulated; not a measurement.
{"formula": "KCoZnH6", "space_group": "P312", "property": "band gap", "method": {"name": "HSE06, without phonons or spin–orbit coupling, but for the values that name the coupling", "program": "dft", "known_error": "In our tests on eight compounds of Cr, Fe, Co or Ni without moments, HSE06's gap was always wider than the measured one, by 0.5 to 2.3 eV, about as much as it lay above plain r²SCAN's."}, "notes": ["If this gap lies between the filled and the empty d levels of Co, HSE06 may overstate it, since in pyrite it sets such levels over 1 eV farther apart than GW does (Zhang and Jiang, 2021, Front. Chem. 9, 747972).", "HSE06's band edges were sought on its k-mesh, at points where the ground state's bands lie at or near their edges, and where its own levels pointed to a narrower gap. So a place that symmetry doesn't fix is usually taken from those bands, and is only rough.", "Coordinates of k are in the reciprocal axes of the conventional cell."], "values": {"band_gap_eV": 3.23, "gap_type": "indirect", "valence_top_at": "near k = (0, 0, 0.33)", "conduction_bottom_at": "near k = (0.33, 0.33, 0.42)", "least_direct_gap_eV": 4.14, "least_direct_gap_at": "near k = (0.33, 0.33, 0.42)", "band_gap_with_spin_orbit_eV": 3.2}, "structure": {"cell": {"a": 4.441, "c": 5.615}, "sites": [["K", "1a", 0, 0, 0], ["Co", "1d", "1/3", "2/3", 0.5], ["Zn", "1f", "2/3", "1/3", 0.5], ["H", "6l", 0.0515, 0.4004, 0.3339]], "relaxed_in": "r²SCAN", "starting_structure": "a calculated one from the Alexandria database"}, "ground_state": {"method": "r²SCAN", "program": "dft", "energy_above_hull_meV_per_atom": 0, "band_gap_eV": 2.05, "magnetic_order": "none"}, "notes_on_the_results": {"notes": ["The gap with spin–orbit coupling is HSE06's, less the 0.03 eV that the coupling takes from the gap in r²SCAN on this structure."]}, "run_times": {"this_property": ["HSE06 single point with band energies (9 atoms, 100 k-points, bands at 4 k-points): 11 s on 16 vCPUs (AMD EPYC).", "r²SCAN+SOC single point with band energies (9 atoms, 100 k-points, with a search for the band edges over many further k-points): 18 s on 16 vCPUs (Intel Xeon).", "Together these used 7.7 vCPU-minutes.", "Of these, the runs added for a study of the band edges with spin–orbit coupling (methods run: r²SCAN+SOC) used 4.8 vCPU-minutes.", "A calculation may also rest on runs that weren't added for it."]}}